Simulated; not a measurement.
{"film": "amorphous In–Ga–Zn oxide (In:Ga:Zn = 1:3:2)", "defect": "one added H", "method": "Plane-wave PAW DFT in VASP 6.6.1, with the potentials In_d, Ga_d_GW, Zn, O and H, at 450 eV, in a periodic amorphous cell of about 72 metal atoms, made self-consistent at the one k-point (¼, ¼, ¼). Each run begins with a rough one in PBEsol, which in a charged cell gives a BRMIX warning, as it starts from neutral atoms. Every run is a single point at a structure that r²SCAN relaxed in our DFT code, in a cell that a learned potential had quenched. A defect's structure is a minimum from a search about one site. It needn't be the lowest there, nor its charge the stable one. The cell has one defect for about 100 O, and a uniform background cancels any charge. Its O are matched to the perfect film's by the least movement, which also names any vacant site, and a distance from the defect is from the nearest of that site and its H. r²SCAN and LAK are meta-GGAs, and HSE06 is a screened hybrid. A quadrupole coupling, as NMR sees it, is C_Q = eQV_zz/h, where V_zz is the largest principal value in size of the electric field gradient at the nucleus, with the atoms at rest and no spin. η is that tensor's asymmetry, from 0 to 1, and near 1 the sign of C_Q means little. Q is 2.85783 for ²H, −25.58 for ¹⁷O, 772 for ¹¹⁵In, 107 for ⁷¹Ga and 122 for ⁶⁷Zn, in mb (Pyykkö, Mol. Phys. 116, 1328, 2018), the last good to 8%. The cores are frozen, so their polarisation is left out. The atoms described are any H, any hydroxyl's O, the nearest metal to any H on metal and, where electrons are trapped, the nearby metal or pair of metals whose spheres gain most s electrons in r²SCAN. Beside an H, those must also match the metals that hold the electrons in our DFT code. If that leaves no O or no metal, the most changed one is added, which is that within 4 Å whose 1s level the defect moves most, up or down. In, Ga and Zn count as bonded to O within 2.65, 2.35 and 2.5 Å, and to H within 2.45, 2.2 and 2.25, and H to O within 1.3.", "film's_making": "The film is modelled by 8 cubic, periodic and stoichiometric cells of 168 atoms, with no surface and no hydrogen of their own. A learned potential cooled each from a melt, at 10 K/ps from 1,900 to 700 K, at no pressure. r²SCAN relaxed the cells to zero pressure, though a cube keeps a shear stress of about 1 GPa, and aged them: it put a vacancy (neutral, and +2) or a proton at each O, or a hydride beside each metal atom, relaxed, undid that and relaxed again, and kept any form that was over 0.04 eV lower with no O–O or metal–metal bond. A wider search can still find lower ones. A sputtered or ALD film isn't made so, and its structure may differ.", "known_errors": "Against PySCF's r²SCAN with all electrons in 11 small molecules, the gradients at In, Ga and Zn were on average 10 to 12% too small with the usual potentials, and 2 to 4% with semicore ones, which free the next s and p shells. With either they were about 4% too small at O, and 3% too large at H. In four cells of amorphous InGaZnO₄, semicore potentials raised In's by 10%, Ga's by 9% and Zn's by 4%. No value here is corrected for that. In five defects' cells with the usual potentials, a cutoff of 600 eV or four k-points moved an element's in r²SCAN by under 1% on average. No larger cell was tried, and no second code has repeated a film.", "lab_check": "Against seven measured couplings of Zn, Ga and O in crystalline oxides and hydroxides, r²SCAN's median miss was 20%, which misses our bar of 15%, LAK's 20% and HSE06's 18%. r²SCAN's were 20 to 26% too small at three Ga, 43% at the one Zn, and up to 17% too large at three O. With semicore potentials, which we tried afterwards, its median miss was 18%. We found none at In or H, or in a film.", "series": "Quadrupole couplings: added H atoms in amorphous In–Ga–Zn oxide (In:Ga:Zn = 1:3:2)", "cell": {"name": "cell 5, site 123", "atoms_with_no_defect": "In12 Ga36 Zn24 O96", "side_Å": 12.89, "film's_density_g/cm³": 5.48}, "charge": "−1", "hydrogen_is": "H on metal", "atoms_within_4_Å_of_the_defect_or_described_below,_by_their_numbers_in_this_cell,_xyz_in_Å": "H 168: 0.00 0.00 0.00; Ga 35: 1.15 1.05 1.06; In 3: -1.22 1.19 -0.80; Zn 64: 0.61 -1.84 -0.24; O 134: 1.93 -0.78 1.05; O 145: -0.30 2.28 0.82; O 74: -1.36 -1.06 -1.76; O 127: 1.40 -1.08 -2.00; O 143: 2.00 1.75 -0.69; O 141: -1.10 -2.44 0.65; O 167: 0.15 0.48 2.84; O 123: -0.10 1.17 -2.72; Ga 17: 2.30 0.55 -2.04; O 122: -3.05 0.77 0.34; Ga 15: -0.24 -0.66 -3.22; Zn 61: -1.11 2.01 2.52; Ga 27: -2.06 -2.56 -0.97; Zn 67: 1.38 -1.14 2.97; Ga 19: -3.50 -0.85 1.16; O 156: 2.50 1.97 2.04; Zn 48: -1.22 -0.66 3.66; O 128: -1.93 2.93 -1.91", "about_this_form": ["This form came from a search for H on metal, which usually isn't the lowest at this charge: in r²SCAN a hydroxyl beside a metal–metal bond is often lower."], "nuclei": [{"nucleus": "²H of atom 168", "is": "an H on metal", "neighbours_(and_how_many_O_each_metal_has)": "Ga at 1.88 Å (5 O), In at 1.89 Å (5 O), Zn at 1.96 Å (4 O); nearest O at 2.33 and 2.44 Å", "C_Q_MHz": {"r²SCAN": -0.04, "LAK": -0.041, "HSE06": -0.041}, "η": {"r²SCAN": 0.69, "LAK": 0.7, "HSE06": 0.65}}, {"nucleus": "¹⁷O of atom 145", "is": "the most changed O within 4 Å", "neighbours_(and_how_many_O_each_metal_has)": "Zn at 1.90 Å (4 O), Ga at 1.91 Å (5 O), In at 2.16 Å (5 O)", "from_the_defect_Å": 2.44, "in_the_perfect_film": "Ga at 1.82 Å (4 O), Zn at 1.94 Å (4 O), In at 2.08 Å (5 O)", "moved_from_there_Å": 0.8, "in_the_perfect_film_in_r²SCAN": {"C_Q_MHz": 5.56, "η": 0.44}, "C_Q_MHz": {"r²SCAN": 4.11, "LAK": 3.78, "HSE06": 4.21}, "η": {"r²SCAN": 0.32, "LAK": 0.32, "HSE06": 0.34}}, {"nucleus": "⁷¹Ga of atom 35", "is": "the nearest metal to an H on metal", "neighbours": "O at 1.91, 1.91, 1.99, 2.06 and 2.12 Å; H at 1.88 Å; nearest metal Zn at 2.86 Å", "from_the_defect_Å": 1.88, "in_the_perfect_film": "O at 1.82, 1.84, 1.88 and 1.90 Å; nearest metal Zn at 3.04 Å", "moved_from_there_Å": 0.39, "in_the_perfect_film_in_r²SCAN": {"C_Q_MHz": 16.5, "η": 0.86}, "C_Q_MHz": {"r²SCAN": 15.7, "LAK": 16.0, "HSE06": -16.2}, "η": {"r²SCAN": 0.98, "LAK": 0.94, "HSE06": 1.0}}], "other_atoms_within_4_Å": {"columns": "the atom (and its neighbours), its distance from the defect in Å, C_Q in MHz in the perfect film in r²SCAN, the same here in r²SCAN, LAK and HSE06, and η here in r²SCAN", "rows": ["In 3 (5 O and 1 H, was 5 O) 1.89 -124 155 152 163 0.82", "Zn 64 (4 O and 1 H, was 5 O) 1.96 19.2 18.6 19.1 18.8 0.72", "O 134 (InGaZn2) 2.33 -1.63 -1.35 -1.24 -1.50 0.71", "O 74 (InGa2, was InGa2Zn) 2.46 3.83 5.07 4.85 5.19 0.61", "O 127 (Ga2Zn2) 2.67 -2.42 -2.47 -2.43 -2.56 0.36", "O 143 (Ga3) 2.75 5.54 5.85 5.45 6.05 0.39", "O 141 (Ga2Zn) 2.76 4.83 5.05 4.84 5.18 0.83", "O 167 (GaZn4, was Zn4) 2.89 1.87 2.13 -2.00 2.25 0.95", "O 123 (InGa2) 2.96 2.49 -2.35 -2.19 -2.46 0.82", "Ga 17 (4 O) 3.12 11.9 15.0 15.4 15.6 0.70", "O 122 (InGa2) 3.16 5.92 5.73 5.42 5.92 0.27", "Ga 15 (5 O) 3.29 19.6 20.6 20.7 21.3 0.75", "Zn 61 (4 O) 3.41 11.7 25.2 25.6 25.8 0.67", "Ga 27 (4 O) 3.42 -18.4 -17.1 -17.1 -17.9 0.56", "Zn 67 (4 O) 3.47 -18.2 -17.6 -17.8 -18.2 0.77", "Ga 19 (4 O) 3.78 -22.6 -22.7 -22.7 -23.6 0.66", "O 156 (InGa2) 3.78 5.41 5.25 4.99 5.42 0.17", "Zn 48 (4 O) 3.92 30.1 25.4 25.9 25.8 0.25", "O 128 (In2Ga) 3.99 5.79 5.84 5.37 6.11 0.17"]}, "run_times": ["r²SCAN ground state, with core levels and field gradients, in VASP, 2 runs (168 to 169 atoms): 504 to 636 s each on 16 vCPUs (Intel Xeon).", "LAK ground state, with core levels and field gradients, in VASP (169 atoms): 954 s on 16 vCPUs (AMD EPYC).", "HSE06 ground state, with core levels and field gradients, in VASP (169 atoms): 3,904 s on 16 vCPUs (Intel Xeon)."]}